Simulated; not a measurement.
{"formula": "AuGe3Te4", "space_group": "Amm2", "property": "Mössbauer parameters", "of": {"nucleus": "197Au"}, "method": {"name": "r²SCAN+rVV10", "program": "dft", "known_error": "Those of linear gold(I) were 11 to 38% too small, and those of square-planar gold(III) up to 1.9 mm/s off, most of all where the measured one is near zero."}, "notes": ["Spin–orbit coupling is left out, which can move the gradients at and beside Au and Te. In our tests it moved some heavy elements' by next to nothing, and Bi's in Bi₂Se₃ by over half."], "values": {"sites": {"Au": {"isomer_shift_mm_per_s": null, "quadrupole_splitting_mm_per_s": 0.27, "Vzz_1e21_V_per_m2": 2.46, "asymmetry": 0.33, "Vzz_axis": "along b (towards a neighbouring Te)"}}}, "structure": {"cell": {"a": 4.138, "b": 11.767, "c": 8.24}, "sites": [["Au", "2a", 0, 0, 0], ["Ge", "2a", 0, 0, 0.4989], ["Ge", "4e", 0.5, 0.2495, 0.2573], ["Te", "2b", 0.5, 0, 0.2439], ["Te", "2b", 0.5, 0, 0.7512], ["Te", "4d", 0, 0.2508, 0.9943]], "relaxed_in": "r²SCAN+rVV10", "starting_structure": "a calculated one from the Alexandria database"}, "ground_state": {"method": "r²SCAN+rVV10", "program": "dft", "energy_above_hull_meV_per_atom": 67, "magnetic_order": "none"}, "notes_on_the_results": {"notes": ["The parameters are for atoms at rest. Velocities are for the γ ray of 77.3 keV. The splitting has the sign of eQVzz, for the ground level's tabulated quadrupole moment Q of +547 mb (Stone, IAEA, INDC(NDS)-0833, 2021).", "At Au the isomer shift comes out as +0.09 mm/s.", "At Au, a coarser mesh of k-points changes the quadrupole splitting by 0.05 mm/s.", "By Löwdin's projections in the DFT code, Au's d orbitals hold 9.72 electrons, and dxy + dx²−y² − (dxz + dyz)/2 − dz² is −0.02, with z along the axis of Vzz. These counts move charge from anions to cations, so they compare only between sites with like neighbours, and to about 0.03 electron. A positive imbalance makes Vzz more positive, but uneven p orbitals, which aren't counted, often outweigh it.", "The isomer shift is against a source in Pt, from the density at the nucleus by a straight line that is fitted to the measured shifts of 12 sites. It misses those by nearly a fifth of their range, so the shift isn't given as a value."]}, "run_times": {"this_property": ["r²SCAN+rVV10 single point with electric field gradients (8 atoms, 2,000 k-points): 5.6 min on 4 vCPUs (Intel Xeon).", "r²SCAN+rVV10 single point with electric field gradients on a coarser k-mesh as a check (8 atoms, 960 k-points): 68 s on 4 vCPUs (Intel Xeon).", "r²SCAN+rVV10 single point (8 atoms, 432 k-points): 73 s on 4 vCPUs (AMD EPYC).", "Together these used 32 vCPU-minutes."]}}